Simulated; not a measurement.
{"formula": "La2PdPt3Sn4", "space_group": "P-4m2", "property": "optical response and colour of a metal", "method": {"name": "r²SCAN", "program": "dft", "known_error": "In our tests on 21 metals, its reflectance near 633 nm missed the measured one by 4 percentage points in the median, but by 19 to 28 in copper, TiN and AuAl₂, and in an earlier test by 38 in VN."}, "notes": ["The spectrum is that of independent particles, without local fields or spin–orbit coupling. The free electrons' damping isn't calculated, but taken as 0.1 eV. The transitions between bands are smeared by 0.1 eV, and their lifetimes, which would smooth peaks and dips, are left out.", "A reflectance is a flat surface's at normal incidence, and the colour is that of its mirror reflection in daylight. They and ε are means over polarisations. The film is free-standing and has that mean ε, and the sunlight is AM1.5G. The sphere is far smaller than the wavelength, and a value for a range is a mean over photon energy. The dip is the lowest clear local minimum from 390 to 750 nm, and its place is only rough.", "r²SCAN misplaces the f levels of La, so the transitions from or to them are unreliable.", "The lowest plasmon is taken as the first energy at which ε₁ rises through zero with an ε₂ under 2, or under 5 if that zero is sharp. The strongest peak of energy loss can lie far higher. Over 8 eV ε₁ often grazes zero, so the plasmon can be many eV wide, and another zero could have counted. Its energy hasn't been tested against measurement."], "structure": {"cell": {"a": 4.63, "c": 10.603}, "sites": [["La", "2g", 0, 0.5, 0.245], ["Pd", "1a", 0, 0, 0], ["Pt", "1b", 0.5, 0.5, 0], ["Pt", "2g", 0, 0.5, 0.6275], ["Sn", "1c", 0.5, 0.5, 0.5], ["Sn", "1d", 0, 0, 0.5], ["Sn", "2g", 0, 0.5, 0.8748]], "relaxed_in": "r²SCAN", "starting_structure": "a calculated one from the Alexandria database"}, "values": {"unscreened_plasma_energy_of_free_electrons_eV": 4.28, "least_unscreened_plasma_energy_over_polarisations_eV": 2.87, "polarisation_of_plasmon_and_onset": "across c", "lowest_plasmon_eV": 12.49, "interband_onset_eV": null, "reflectance_percent": {"450 nm": 35, "550 nm": 50, "633 nm": 52, "650 nm": 52}, "permittivity_at_633_nm": {"ε1": -1.9, "ε2": 15}, "dip_in_reflectance": {"wavelength_nm": 460, "reflectance_percent": 35}, "interband_ε2": {"0.5 eV": 70, "0.75 eV": 36, "1 eV": 27, "1.25 eV": 19, "1.5 eV": 16, "2 eV": 15, "3 eV": 9.3, "5 eV": 7.4}, "plasmonic_quality_−ε1/ε2_at_633_nm": 0.13, "colour_CIELAB": {"L*": 76, "a*": -3, "b*": 15, "C*": 15}, "sunlight_absorbed_by_an_opaque_piece_percent": 43, "daylight_through_a_10_nm_film_percent": 35, "width_of_hyperbolic_range_eV": 0.0, "absorption_of_a_small_sphere_in_water_um2_per_um3": {"400 to 700 nm": 22, "700 to 1350 nm": 7.2}, "mean_interband_ε2_from_800_to_2500_nm": 30}, "ground_state": {"method": "r²SCAN", "program": "dft", "energy_above_hull_meV_per_atom": 2, "magnetic_order": "none"}, "notes_on_the_results": {"notes": ["The free electrons' plasma energy is 4.28 eV (4.8 across c and 2.9 along c). The plasmon is given for light polarised across c, where the crystal conducts best. That polarisation's ε₁ first rises through zero at 1.66 eV, but with an ε₂ of 16 that is too damped to count as a plasmon. The lowest zero that is sharp, or has little loss, is the plasmon at 12.49 eV.", "Up to 8 eV, the mean ε₂ of the transitions between bands has a local peak of 11 at 3.6 eV. For light polarised across c, the ε₂ of the transitions between bands is already over 1 at 0.3 eV, the lowest energy that is looked at, so no onset is given. A clear window, in which it stays under 1 just above the plasmon, is looked for only where the plasmon lies under 5 eV.", "At 633 nm, depending on the polarisation, it reflects 54% across c and 49% along c, a contrast of 4 points by the unrounded values.", "Between 0.5 and 5 eV, a small sphere of it in water absorbs with its most prominent peak at 2.55 eV, where its cross-section for each volume is 30 μm² per μm³ and ε is −2.0 + 7.7i for the polarisation that absorbs most. By 5 eV that cross-section has risen further, to 58. The sphere's plasmon needs ε₁ near −3.5 and a small ε₂.", "From 4.77 eV to 5.69 eV, ε₁ is negative for one polarisation and positive for another, and that is the widest of several such stretches. But to count as hyperbolic it has to be larger in size than ε₂ in both, and no such range is 0.05 eV wide. Within that stretch it comes nearest at 5.28 eV, where ε is 1.8 + 7.2i across c and −2.2 + 8.1i along c."]}, "run_times": {"this_property": ["r²SCAN single point with independent-particle optics (10 atoms, 256 k-points, 128-point k-mesh for the optics, 187 bands, k·p interpolation between the k-points): 2.1 min on 4 vCPUs (AMD EPYC)."]}}